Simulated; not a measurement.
{"formula": "ReGa4", "space_group": "Im-3m", "property": "orbital make-up of the electronic states", "method": {"name": "r²SCAN, with Löwdin's projections of the states", "program": "our DFT code", "known_error": "In our tests on 61 crystals, our DFT code and VASP agreed within 0.05 eV on a centre and 1 point on a share nine times in ten, but another choice of orbitals often changes a share by 10 to 60% of itself, and typically moves a centre by 0.1 eV, or by 0.3 for an early metal's d and 0.7 for a metal's p."}, "notes": ["Our DFT code projects the states on free atoms' orbitals, made orthogonal by Löwdin's method, and our own script averages over energy, so counts and shares are approximate.", "A shell's centre is the mean energy of the middle 80% of its filled states, over all its element's atoms, and its marks are the means around their 10% and 90% points. Its count includes its share of the bonds, so a formally empty shell has one too.", "Energies are from the Fermi level, and states are counted down to −12 eV, or −17 for Ga 4s and Ga 4p. A shell may have gaps between its marks, so its centre is a mean and needn't be a level. Weight in a distant band can pull a mark far out, and the centre too.", "Densities of states are of both spins, and are converged to about 5%, except beside narrow peaks and in dips. Those at the Fermi level are averaged over about 0.1 eV, so beside a steep edge they take in its tail.", "The rest of the states lies in shells that aren't named, such as most elements' outer s, or in no orbital, as between the atoms. Most metals' empty p shells aren't projected on, so their neighbours' counts and shares take in part of that weight.", "These states are calculated without spin–orbit coupling, which would split Re 5d."], "structure": {"cell": {"a": 5.752}, "sites": [["Re", "2a", 0, 0, 0], ["Ga", "8c", 0.25, 0.25, 0.25]], "relaxed_in": "r²SCAN", "starting_structure": "a calculated one, made by putting other elements into a structure from the Materials Project or the Crystallography Open Database and relaxing it with the learned potential PET-OMat"}, "values": {"filled_shells": {"Re 5d": {"electrons_per_atom": 6.2, "centre_eV": -3.68, "lower_mark_eV": -6.3, "upper_mark_eV": -2.4}, "Ga 4s": {"electrons_per_atom": 1.1, "centre_eV": -7.27, "lower_mark_eV": -10.2, "upper_mark_eV": -4.2}, "Ga 4p": {"electrons_per_atom": 1.9, "centre_eV": -4.4, "lower_mark_eV": -8.9, "upper_mark_eV": -1.5}}, "states_at_the_fermi_level_per_eV_per_atom": 0.36, "mean_states_per_eV_per_atom_in_ranges_from_the_fermi_level": {"−1.5 to 0 eV": 0.13, "−0.3 to 0 eV": 0.28, "0 to 0.3 eV": 0.55, "0 to 1.5 eV": 0.61}, "shares_at_the_fermi_level_percent": {"Ga 4p": 67, "Re 5d": 29, "Ga 4s": 2, "the rest": 2}, "states_at_the_fermi_level_per_eV_per_atom_of_its_element": {"Re 5d": 0.52, "Ga 4s": 0.009, "Ga 4p": 0.3}}, "ground_state": {"method": "r²SCAN", "program": "our DFT code", "energy_above_hull_meV_per_atom": 0, "magnetic_order": "none"}, "notes_on_the_results": {"notes": ["Within 1.5 eV of the Fermi level the density of states, per eV and atom and averaged over about 0.1 eV, is highest (0.86) at +1.20 eV. It stays above half of that from +0.08 to +1.38 eV. Within 1.5 eV of the Fermi level it is lowest (0.016) at the lower end of that range."]}, "run_times": {"this_property": ["Our DFT code, r²SCAN single point with density of states (5 atoms, 9×9×9 k-mesh, 16×16×16 k-mesh for the density of states): 7 s on 4 vCPUs (AMD EPYC)."]}}